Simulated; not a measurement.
{"material": "amorphous SiO₂/largely crystalline HfO₂ with an oxide layer of 50% B and 50% Ba, at 10.9×10¹⁴ cations/cm²", "family": "thinner and thicker dipole layers between amorphous silica and largely crystalline hafnia", "design": {"dopant": "B", "codopant": "Ba", "share": 50, "cations": 12}, "added_cations_1e14_per_cm2": {"B": 5.44, "Ba": 5.44}, "method": "Learned potentials made this structure. NEP89 quenched the two films, and PET-MAD relaxed them, and then, with every mass set to 25 u, melted the middle of the stack at 5000 K, held it at 3200 K for 4.5 ps, cooled it to 1400 K in 9 ps and then to 100 K, and relaxed it. r²SCAN at 500 eV (PAW, Γ point, dipole correction) then relaxed it for up to 12 steps, towards 0.12 eV/Å. Atoms tagged 0 stayed where the potentials put them, and those tagged 2 moved as one body. The undoped stacks' and crystalline oxides' values were calculated beforehand in the DFT code, with the same PAW files. A threshold shift is the vacuum step of a blank, which is the same stack with a layer of HfO₂, less this stack's. The blank's layer has as many cations as this one. What HSE06 adds to the blank is taken from a blank with eight. No cell was tested for whether bonds still join the silica to the hafnia.", "check_against_measurements": "At this dose the method failed its check. With La, Al and Y, mean shifts from the blank were 0.37 V off, where predicting no shift gives 0.29, though the three came out in the measured order. From the stack with no layer, which wasn't the check's zero, they were 0.20 V off. The measured values were interpolated or scaled from other doses, and the other elements and quantities are unchecked at this one. No measured shift was compared for B. No measured shift was compared for Ba.", "limits": "There is no silicon channel, gate metal or fixed charge, and the layer was put at the interface by hand. The potentials have no explicit long-range electrostatics. PET-MAD's energies favour large dipoles more than r²SCAN's do, so it probably exaggerates differences between layers. The slab's free faces can set its gap. The melt's height is fixed by an assumed volume for each oxide, which the added thickness mostly repeats.", "note": "This is one small glass. Its step scatters from glass to glass by 0.6 to 1.2 V, depending on the layer, so only the mean of many is a prediction. A state's shares are as the DFT code divides it among the atoms, and another division would give other shares.", "zero_of_the_shifts": "The blank only adds HfO₂ to HfO₂, which should shift nothing, yet its vacuum step lies 0.41 ± 0.05 V from that of the stack with no layer, for an unknown cause. So the zero of these shifts is unsure by about that much, and those from the blank were mostly more negative than the measured ones.", "threshold_shift_of_all_cells_V": {"mean": -1.171, "standard_error": 0.091, "cells": 126, "mean_from_the_stack_with_no_layer": -0.758}, "r2SCAN": {"vacuum_step_hafnia_less_silica_eV": -0.176, "slab_gap_eV": 4.141, "highest_filled_state_shares": {"O": 0.94, "Si": 0.0, "Hf": 0.05, "Ba": 0.0, "B": 0.0}, "lowest_empty_state_shares": {"O": 0.71, "Si": 0.19, "Hf": 0.01, "Ba": 0.07, "B": 0.01}, "threshold_shift_V": 0.083, "largest_force_left_eV_per_angstrom": 0.499, "dopants": {"B": {"effective_coordination_number": 3.07, "oxygen_bond_angstrom": 1.393, "share_of_its_oxygens_on_Si": 0.17, "share_of_its_oxygens_on_Hf": 0.5}, "Ba": {"effective_coordination_number": 5.44, "oxygen_bond_angstrom": 2.704, "share_of_its_oxygens_on_Si": 0.26, "share_of_its_oxygens_on_Hf": 0.48}}, "Si_O_Si_bridges": 45, "oxygens_on_one_Si": 6, "O_O_bonds": 0}, "HSE06_on_that_structure": {"vacuum_step_hafnia_less_silica_eV": -0.25, "slab_gap_eV": 5.115}, "structure_from_the_learned_potentials": {"cell_angstrom": [10.5, 10.5, 30.0], "elements": "O O O O Si O O Si O O O Si O O Si O O Si O O O O O O O O O O Si O Si O Si O O Si O Si O O O O Si O Si O O Si O O Si Si Si O O Si O O O O O Si Si O Si Si O Si Si Si O O O O O O O O O O O Hf Hf O Hf Hf O O O O O O O O O O O O O Hf O Hf O Hf O O O Hf O O O O Hf O O O O O Hf O Hf O Hf Hf Hf Hf Hf Hf Hf Hf O O O Hf Hf O O Hf O O O Hf O Hf O O Ba B O B O O B B O B O Ba B Ba O O Ba O O O Ba O Ba O O", "tags": "101111010100111100110011010010011000100010010101010101110000000101001001112111112221212111222121222222121211122211112212112111112122122222221112111111111111111111111111111", "positions_angstrom": [[0.996, 2.01, 9.553], [8.316, 8.392, 5.212], [4.649, 3.971, 11.474], [1.408, 0.177, 12.122], [10.086, 2.297, 10.325], [7.19, 1.671, 14.325], [6.318, 6.711, 5.033], [1.339, 1.735, 12.687], [1.421, 1.264, 5.287], [4.145, 1.548, 10.04], [6.534, 1.057, 5.712], [5.37, 5.598, 5.725], [4.518, 9.391, 10.109], [4.441, 5.094, 9.267], [7.812, 0.051, 10.561], [9.088, 1.043, 10.309], [9.181, 1.003, 5.353], [1.27, 0.757, 8.584], [6.517, 0.714, 9.86], [5.33, 1.618, 12.394], [0.269, 9.429, 5.488], [5.67, 9.144, 5.52], [8.814, 4.872, 12.264], [3.25, 7.411, 8.917], [2.613, 5.385, 7.328], [6.65, 5.646, 10.839], [7.86, 4.992, 7.889], [8.038, 2.604, 7.07], [5.077, 5.356, 10.738], [3.978, 0.631, 5.488], [2.709, 4.539, 5.944], [9.14, 6.081, 9.919], [3.666, 8.033, 10.37], [3.137, 3.019, 6.241], [5.168, 0.045, 7.785], [8.206, 8.943, 8.112], [1.311, 9.936, 9.493], [0.126, 0.5, 5.871], [1.202, 4.577, 5.352], [2.591, 0.856, 7.657], [2.318, 6.275, 16.098], [9.595, 8.329, 7.534], [6.825, 8.054, 5.794], [4.328, 6.774, 11.211], [2.78, 1.459, 6.156], [0.127, 2.568, 11.845], [8.992, 4.563, 5.55], [8.185, 5.974, 11.32], [10.44, 6.802, 5.559], [2.741, 2.412, 12.141], [10.389, 5.257, 6.032], [1.127, 9.508, 11.042], [3.793, 6.082, 8.169], [10.144, 8.95, 11.289], [9.473, 3.599, 9.617], [4.238, 2.367, 11.493], [3.939, 5.173, 5.056], [8.042, 10.459, 7.547], [7.034, 8.044, 7.423], [0.086, 0.824, 7.483], [4.993, 6.322, 7.126], [9.786, 8.22, 5.918], [7.77, 4.099, 6.54], [8.045, 9.155, 9.707], [9.235, 4.966, 8.759], [5.035, 0.301, 9.402], [6.305, 4.276, 5.881], [5.329, 0.082, 6.162], [6.447, 0.756, 13.25], [7.97, 1.132, 6.435], [10.423, 5.112, 7.667], [2.31, 8.365, 11.247], [2.673, 3.901, 17.787], [10.001, 3.471, 21.317], [5.784, 7.01, 24.913], [9.975, 6.879, 21.106], [4.788, 3.491, 21.339], [7.31, 3.588, 20.802], [4.742, 0.05, 21.283], [5.167, 9.137, 19.134], [8.547, 1.758, 23.15], [1.827, 8.755, 24.539], [4.413, 0.006, 23.44], [7.198, 5.509, 16.549], [9.66, 3.508, 23.44], [6.047, 5.218, 20.754], [5.825, 5.253, 22.957], [7.645, 1.612, 19.252], [2.546, 5.915, 19.541], [4.42, 6.944, 21.051], [8.226, 7.004, 24.965], [2.974, 0.006, 24.963], [3.298, 5.256, 23.151], [10.155, 1.655, 19.258], [0.533, 7.008, 24.911], [2.129, 3.542, 20.99], [5.784, 3.506, 24.914], [0.576, 8.754, 22.954], [2.974, 3.506, 24.967], [1.826, 5.256, 24.539], [8.225, 0.005, 24.963], [7.079, 8.755, 24.54], [0.698, 4.562, 15.983], [1.827, 1.754, 24.539], [3.744, 0.18, 17.401], [0.575, 5.256, 22.953], [10.019, 0.088, 21.391], [1.04, 8.771, 20.926], [2.014, 6.984, 21.492], [3.297, 1.757, 23.15], [8.549, 8.755, 23.15], [8.546, 5.257, 23.149], [8.996, 7.218, 19.357], [5.108, 4.851, 19.088], [8.004, 5.357, 18.853], [10.266, 8.997, 19.413], [8.225, 3.507, 24.966], [5.825, 1.748, 22.957], [1.339, 5.522, 17.749], [0.574, 1.747, 22.955], [3.591, 3.462, 19.47], [7.774, 8.848, 19.185], [7.077, 1.754, 24.541], [6.188, 8.791, 20.748], [8.847, 0.001, 19.79], [0.975, 5.193, 20.928], [0.996, 1.774, 20.823], [8.884, 3.377, 19.467], [4.412, 3.507, 23.443], [6.181, 1.787, 20.848], [2.974, 7.006, 24.964], [5.825, 8.754, 22.956], [2.402, 1.667, 19.309], [9.663, 0.007, 23.438], [7.077, 5.256, 24.541], [3.297, 8.756, 23.15], [0.534, 3.508, 24.909], [4.412, 7.008, 23.44], [5.785, 0.007, 24.912], [0.533, 0.006, 24.911], [8.343, 3.548, 17.413], [3.61, 10.426, 19.554], [6.351, 9.376, 16.119], [9.663, 7.007, 23.438], [7.458, 0.015, 12.145], [0.152, 4.519, 19.161], [5.303, 7.131, 17.332], [5.402, 9.524, 15.216], [2.765, 8.389, 19.788], [1.634, 5.326, 15.271], [10.309, 6.807, 17.946], [4.06, 9.128, 15.556], [9.654, 7.9, 12.092], [3.051, 7.068, 20.457], [7.107, 6.958, 20.75], [7.815, 4.846, 17.504], [7.3, 10.482, 21.146], [1.344, 1.866, 16.817], [3.189, 9.904, 16.419], [1.045, 5.241, 11.704], [0.984, 1.892, 14.201], [5.518, 10.096, 13.963], [8.916, 3.695, 14.495], [8.341, 7.491, 11.893], [1.822, 5.33, 13.959], [0.001, 7.277, 12.897], [6.284, 1.326, 16.986], [1.882, 9.861, 16.173], [1.902, 8.173, 14.296], [2.044, 10.495, 21.039], [4.916, 1.804, 19.286]]}, "structure_after_r2SCAN": {"cell_angstrom": [10.5, 10.5, 30.0], "elements": "O O O O Si O O Si O O O Si O O Si O O Si O O O O O O O O O O Si O Si O Si O O Si O Si O O O O Si O Si O O Si O O Si Si Si O O Si O O O O O Si Si O Si Si O Si Si Si O O O O O O O O O O O Hf Hf O Hf Hf O O O O O O O O O O O O O Hf O Hf O Hf O O O Hf O O O O Hf O O O O O Hf O Hf O Hf Hf Hf Hf Hf Hf Hf Hf O O O Hf Hf O O Hf O O O Hf O Hf O O Ba B O B O O B B O B O Ba B Ba O O Ba O O O Ba O Ba O O", "tags": "101111010100111100110011010010011000100010010101010101110000000101001001112111112221212111222121222222121211122211112212112111112122122222221112111111111111111111111111111", "positions_angstrom": [[1.048, 2.038, 9.519], [8.316, 8.392, 5.212], [4.752, 3.98, 11.468], [1.529, 0.182, 12.015], [10.152, 2.312, 10.324], [7.5, 1.595, 14.251], [6.318, 6.711, 5.033], [1.472, 1.698, 12.641], [1.421, 1.264, 5.287], [4.263, 1.573, 10.054], [6.534, 1.057, 5.712], [5.37, 5.598, 5.725], [4.59, 9.408, 10.101], [4.448, 5.11, 9.28], [7.906, 0.046, 10.521], [9.186, 1.035, 10.271], [9.181, 1.003, 5.353], [1.27, 0.757, 8.584], [6.614, 0.708, 9.811], [5.504, 1.642, 12.4], [0.269, 9.429, 5.488], [5.67, 9.144, 5.52], [8.952, 4.816, 12.18], [3.294, 7.429, 8.904], [2.613, 5.385, 7.328], [6.732, 5.641, 10.822], [7.86, 4.992, 7.889], [8.038, 2.604, 7.07], [5.155, 5.365, 10.731], [3.978, 0.631, 5.488], [2.709, 4.539, 5.944], [9.172, 6.108, 9.885], [3.747, 8.05, 10.35], [3.137, 3.019, 6.241], [5.168, 0.045, 7.785], [8.206, 8.943, 8.112], [1.298, 9.916, 9.462], [0.126, 0.5, 5.871], [1.202, 4.577, 5.352], [2.591, 0.856, 7.657], [3.06, 5.937, 15.653], [9.595, 8.329, 7.534], [6.825, 8.054, 5.794], [4.448, 6.815, 11.184], [2.78, 1.459, 6.156], [0.256, 2.568, 11.824], [8.992, 4.563, 5.55], [8.271, 5.95, 11.323], [10.44, 6.802, 5.559], [2.888, 2.374, 12.162], [10.389, 5.257, 6.032], [1.183, 9.48, 11.02], [3.793, 6.082, 8.169], [10.209, 8.931, 11.325], [9.502, 3.597, 9.606], [4.38, 2.37, 11.518], [3.939, 5.173, 5.056], [8.042, 10.459, 7.547], [7.034, 8.044, 7.423], [0.086, 0.824, 7.483], [4.993, 6.322, 7.126], [9.786, 8.22, 5.918], [7.77, 4.099, 6.54], [8.108, 9.13, 9.705], [9.235, 4.966, 8.759], [5.112, 0.319, 9.403], [6.305, 4.276, 5.881], [5.329, 0.082, 6.162], [6.641, 0.752, 13.213], [7.97, 1.132, 6.435], [10.423, 5.112, 7.667], [2.38, 8.35, 11.204], [3.751, 3.592, 17.465], [11.116, 3.105, 21.005], [6.911, 6.638, 24.6], [11.085, 6.506, 20.789], [5.893, 3.117, 21.004], [8.408, 3.21, 20.538], [5.844, -0.322, 20.964], [6.272, 8.855, 18.769], [9.674, 1.387, 22.838], [2.954, 8.384, 24.226], [5.54, -0.365, 23.127], [8.225, 5.16, 16.336], [10.788, 3.137, 23.127], [7.173, 4.862, 20.432], [6.952, 4.882, 22.644], [8.715, 1.238, 18.971], [3.625, 5.595, 19.2], [5.532, 6.598, 20.7], [9.353, 6.633, 24.652], [4.101, -0.365, 24.651], [4.425, 4.885, 22.838], [11.226, 1.293, 18.964], [1.66, 6.637, 24.598], [3.232, 3.206, 20.67], [6.911, 3.134, 24.602], [1.704, 8.383, 22.641], [4.102, 3.134, 24.654], [2.953, 4.884, 24.226], [9.353, -0.366, 24.65], [8.206, 8.384, 24.227], [1.542, 4.158, 15.808], [2.954, 1.382, 24.226], [4.621, -0.257, 17.108], [1.702, 4.885, 22.64], [11.141, -0.276, 21.08], [2.143, 8.402, 20.624], [3.138, 6.618, 21.19], [4.424, 1.386, 22.838], [9.676, 8.384, 22.837], [9.673, 4.886, 22.836], [10.061, 6.879, 19.071], [6.212, 4.487, 18.781], [9.04, 4.993, 18.633], [11.341, 8.618, 19.136], [9.352, 3.136, 24.654], [6.952, 1.377, 22.644], [2.373, 5.175, 17.464], [1.701, 1.376, 22.642], [4.68, 3.106, 19.147], [8.851, 8.51, 18.833], [8.204, 1.383, 24.228], [7.26, 8.446, 20.414], [9.933, -0.362, 19.511], [2.075, 4.843, 20.622], [2.089, 1.423, 20.521], [9.948, 2.998, 19.198], [5.539, 3.136, 23.13], [7.257, 1.416, 20.536], [4.102, 6.634, 24.652], [6.952, 8.382, 22.644], [3.47, 1.337, 19.007], [10.79, -0.364, 23.125], [8.205, 4.884, 24.228], [4.424, 8.385, 22.837], [1.661, 3.137, 24.596], [5.54, 6.637, 23.127], [6.912, -0.364, 24.6], [1.661, -0.365, 24.598], [9.36, 3.199, 17.176], [4.662, 10.081, 19.252], [6.998, 8.823, 15.542], [10.79, 6.635, 23.125], [7.584, -0.022, 12.087], [1.224, 4.148, 18.843], [6.226, 6.724, 17.029], [5.883, 9.137, 14.924], [3.864, 8.036, 19.47], [2.252, 5.006, 14.965], [11.33, 6.456, 17.626], [4.629, 8.603, 15.357], [9.768, 7.848, 12.12], [4.154, 6.717, 20.139], [8.206, 6.629, 20.449], [8.832, 4.488, 17.301], [8.403, 10.103, 20.854], [2.216, 1.636, 16.596], [3.896, 9.496, 16.22], [1.134, 5.259, 11.501], [1.106, 1.741, 14.155], [5.73, 10.089, 13.928], [9.441, 3.57, 14.437], [8.446, 7.445, 11.944], [2.09, 5.126, 13.652], [0.167, 7.206, 12.851], [7.267, 0.637, 16.759], [2.577, 9.585, 16.062], [2.234, 7.914, 14.238], [3.141, 10.135, 20.726], [5.981, 1.42, 18.958]]}, "run_times": ["melt and quench of 2 cells with the learned potential PET-MAD, 64 runs (171 atoms): 2,115 to 7,243 s each on 4 vCPUs (AMD EPYC, Intel Xeon).", "r²SCAN relaxation, 126 runs (171 atoms): 145 to 894 s each on 16 vCPUs (AMD EPYC, Intel Xeon).", "HSE06 single point, 4 runs (171 atoms): 556 to 896 s each on 16 vCPUs (AMD EPYC, Intel Xeon)."]}